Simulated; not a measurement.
{"formula": "MnFeGaO4", "space_group": "Imma", "property": "refractive index and optical absorption", "method": {"name": "r²SCAN+U by independent particles, moved to HSE06's gap, without excitons, local fields, phonons or spin–orbit coupling", "program": "dft", "known_error": "We have no test on magnets, and in our tests on 54 other crystals with direct gaps over 1.2 eV, it missed the refractive index measured below the gap by 3% on average."}, "notes": ["In a magnet one shift for all transitions is crude, and those within an ion's own shell, which colour many such crystals, are missing.", "The onsets share the error of HSE06's gap. In our tests on 44 magnetic insulators of 3d metals, HSE06 missed the measured gap, mostly an edge of absorption, by 0.7 eV on average, and was usually too wide.", "The remaining notes are on the crystal's structure and ground state.", "In our tests on oxides, the gap in r²SCAN with a U missed measured ones by 0.5 eV on average, and was about as often too wide as too narrow.", "r²SCAN+U can choose the wrong magnetic order, or give one to a crystal that really has none."], "structure": {"cell": {"a": 5.982, "b": 6.015, "c": 8.522}, "sites": [["Mn", "4e", 0, 0.25, 0.6237], ["Fe", "4a", 0, 0, 0], ["Ga", "4c", 0.25, 0.25, 0.25], ["O", "8h", 0, 0.029, 0.2392], ["O", "8i", 0.2278, 0.25, 0.0155]], "relaxed_in": "r²SCAN+U (U = 1.7 eV on Mn and 2.5 eV on Fe)", "starting_structure": "a calculated one from the Materials Project"}, "values": {"refractive_index_at_long_wavelengths": 2.12, "electronic_permittivity": 4.48, "refractive_index_at_589_nm": 2.25, "refractive_index_at_589_nm_by_polarisation": {"along a": 2.28, "along b": 2.25, "along c": 2.23}, "birefringence_at_long_wavelengths": 0.018, "birefringence_at_589_nm": 0.046, "abbe_number": null, "onset_of_direct_absorption_at_1_per_μm_eV": 2.46, "onset_above_band_gap_eV": 0.22, "onset_of_direct_absorption_at_10_per_μm_eV": 3.01, "direct_absorption_at_589_nm_per_μm": 0, "efficiency_of_an_ideal_solar_cell_0.5_μm_thick_by_direct_absorption_percent": 13.0}, "ground_state": {"method": "r²SCAN+U", "program": "dft", "energy_above_hull_meV_per_atom": 8, "magnetic_order": "ferrimagnetic"}, "notes_on_the_results": {"notes": ["Every transition is moved up by 0.74 eV, which makes the least direct gap 2.24 eV, as in HSE06. That is also its band gap.", "The transition across r²SCAN+U's least direct gap, at Γ, is weak: its Kane energy 2|p|²/m is 0.13 eV, as a mean over polarisations (0.39 along a, 0.00 along b and 0.00 along c). The first transition at that point whose mean Kane energy is 1 eV or more lies 1.17 eV higher.", "Some polarisation reaches 1 per μm at 2.32 eV, and at 2.83 eV all of them do, a spread of 0.51 eV. By axis, it is first reached at 2.32 eV along a, 2.52 eV along b and 2.83 eV along c.", "Up to 9 eV, the mean ε₂, smoothed, has peaks of 2.4 at 3.4 eV, 2.9 at 4.2 eV, 2.6 at 5.4 eV and 3.8 at 6.9 eV.", "The mean index rises by 0.1627 from 656 to 486 nm, for an Abbe number of 7.7, which doesn't count, since the crystal absorbs at or near those wavelengths.", "Sunlight (AM1.5G) offers 10.0 mA/cm² above the band gap of 2.24 eV, of which a film 500 nm thick on a mirror, with no reflection at its front, absorbs 7.3. With only the radiative loss of a perfect absorber with that gap, a film's efficiency would be 13.0%."]}, "run_times": {"this_property": ["HSE06 single point with band energies (14 atoms, 48 k-points, bands at 4 k-points, spin-polarised): 30 s on 16 vCPUs (AMD EPYC).", "r²SCAN+U single point with independent-particle optics, 2 runs (14 atoms, 288 k-points, spin-polarised): 26 s (1 k-point for the optics, 38 empty bands) and 5.4 min (57 empty bands) on 16 vCPUs (AMD EPYC).", "Together these used 1.7 vCPU-hours."]}}